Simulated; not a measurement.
{"formula": "MnRhO4", "space_group": "P2_1/c", "property": "magnetic ground state among collinear orders", "method": {"name": "r²SCAN+U (U = 1.7 eV on Mn)", "program": "dft", "known_error": "On oxides and halides with a U in our tests, it told rightly whether a magnet has a net moment or is an antiferromagnet in 158 of 184, missed measured ordered moments by 0.3 μB on average, and gave an order to 10 of 11 that really have none. Its competing phases and elements may have used any of our builds. Put on one zero, their energies agreed within 0.13 meV per atom in nine of ten, but about one magnetic run in fifty ended in another state."}, "notes": ["The moments are spins alone, and a site's is that within a sphere whose radius is about 0.4 of its atom's shortest bond. That holds only a third to three quarters of a 4d or 5d ion's spin.", "A label such as O1 counts that element's sites, in the structure's order.", "The polarisation is averaged over about 0.1 eV."], "caution": "Some of these results are doubtful; see the notes after them.", "structure": {"cell": {"a": 5.375, "b": 4.422, "c": 5.382, "beta": 112.69}, "sites": [["Mn", "2a", 0, 0, 0], ["Rh", "2d", 0.5, 0, 0.5], ["O", "4e", 0.1494, 0.2137, 0.3294], ["O", "4e", 0.3357, 0.6968, 0.6447]], "relaxed_in": "r²SCAN+U (U = 1.7 eV on Mn)", "starting_structure": "a calculated one from the Alexandria database"}, "values": {"magnetic_order": "ferrimagnetic", "kind_of_order_is_decided_in_this_method": false, "net_moment_μB_per_formula_unit": 2.0, "magnetisation_T": 0.39, "site_moments_μB": {"Mn": 2.61, "Rh": -0.46, "O1": -0.06, "O2": -0.14}, "spin_polarisation_at_fermi_level_percent": 99, "whole_band_gap_of_the_insulating_spin_eV": 1.32, "list_of_orders": [{"order": "parallel spins on Mn with Rh opposed", "energy_meV_per_magnetic_atom": 0}, {"order": "spins opposed in half of the Mn–Mn pairs at 3.48 Å, none at 4.42 Å and half at 5.38 Å", "energy_meV_per_magnetic_atom": 3.7}, {"order": "spins opposed in half of the Mn–Mn pairs at 3.48 Å, all at 4.42 Å and half at 5.38 Å", "energy_meV_per_magnetic_atom": 6.9}, {"order": "spins opposed in all of the Mn–Mn pairs at 3.48 Å, none at 4.42 Å and none at 5.38 Å (0.3 μB on Rh)", "energy_meV_per_magnetic_atom": 12.3}]}, "ground_state": {"method": "r²SCAN+U", "program": "dft", "energy_above_hull_meV_per_atom": 21}, "notes_on_the_results": {"notes": ["By their coarse meshes of k-points, the list's energies can be several meV off.", "The magnetic order is undecided, since the lowest states are too close to rank with confidence. The values are for one of them.", "This is the lowest state found from 26 collinear starts. The list's distances and energies, per Mn, are from rougher runs with fewer k-points, on the structure relaxed from parallel spins. The list leaves out further states, from +12.3 up.", "The electrons with a U may settle in several states, and this is the lowest that a search found in this cell. A run that starts from free atoms' orbitals, with high parallel spins, ends instead in another metallic state. That lies 20 meV per atom above the lowest state that a search of the orbitals finds, with both on a starting guess that a learned potential had relaxed and DFT hadn't.", "It is a half-metal, with its gap in the minority spin.", "The crystal comes out as a metal with its U, which suits insulators: a U favours moments, and an order of charges or orbitals that would open a gap can be missed.", "The ground state leaves out spin–orbit coupling, which is strong on Rh, and can change or remove the moments, and with them the order and any gap."]}}